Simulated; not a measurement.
{"formula": "Sc2Te3", "space_group": "Fdd2", "property": "band gap under pressure", "method": {"name": "r²SCAN+rVV10, from cells of slightly less and more volume with the shape and atoms relaxed, at 0 K", "program": "dft", "known_error": "In our tests of r²SCAN on nine mostly stiff crystals without moments, the gap's dE/d ln V was on average 1.0 eV from the measured one and its dE/dP 7 meV per GPa, though a soft crystal's error per GPa can be many times that."}, "notes": ["The slopes leave out spin–orbit coupling, which can change them.", "The remaining notes are on the crystal's structure and ground state.", "Without spin–orbit coupling, a narrow gap in r²SCAN+rVV10 of a compound of Sb, Te, Hg or Tl can be too wide as well as too narrow.", "With spin–orbit coupling a gap in r²SCAN+rVV10 is usually too narrow, so it needn't be nearer the real one than the gap without."], "caution": "Some of these results are doubtful; see the notes after them.", "structure": {"cell": {"a": 11.969, "b": 12.85, "c": 7.962}, "sites": [["Sc", "16b", 0.0473, 0.1323, 0], ["Te", "8a", 0, 0, 0.6984], ["Te", "16b", 0.0773, 0.1983, 0.351]], "relaxed_in": "r²SCAN+rVV10", "starting_structure": "a calculated one from the Alexandria database"}, "values": {"gap_slope_with_pressure_meV_per_GPa": -79.2, "gap_slope_with_log_volume_eV": 2.6, "least_direct_gap_slope_with_log_volume_eV": null, "hydrostatic_bulk_modulus_GPa": 32.9}, "ground_state": {"method": "r²SCAN+rVV10", "program": "dft", "energy_above_hull_meV_per_atom": 96, "band_gap_eV": 0.59, "band_gap_with_spin_orbit_eV": 0.37, "magnetic_order": "none"}, "notes_on_the_results": {"notes": ["With 2% less and more volume (steps of 0.02 in ln V), and the shape and atoms relaxed, the pressure changes by +0.68 and −0.63 GPa, which is a bulk modulus of 32.9 GPa. Each 1% of volume changes a by 0.21%, b by 0.03% and c by 0.76%.", "The r²SCAN+rVV10 gap changes by −53 meV when squeezed and by +51 meV when stretched, so dE/d ln V is 2.60 eV and dE/dP is −79.2 meV per GPa.", "The least direct gap changes by −23 meV when squeezed and by +14 meV when stretched. Those make no single slope. The squeezed side alone gives a dE/d ln V of 1.14 eV and the stretched side 0.68, and neither counts as a result.", "The remaining notes are on the crystal's structure and ground state.", "The crystal lies 96 meV per atom above another structure of this formula, a measured one (COD 9008008) in space group Fddd."]}, "run_times": {"this_property": ["r²SCAN+rVV10 relaxation in a fixed cell, 8 runs (10 atoms, 189 k-points): from 21 s (1 step) to 60 s (3 steps) on 16 vCPUs, summing to 4.7 min.", "r²SCAN+rVV10 single point with band energies, 3 runs (10 atoms, 72 k-points): from 29 s (bands at 21 k-points) to 44 s (bands at 22 k-points) on 4 vCPUs (Intel Xeon), summing to 1.9 min.", "Together these used 83 vCPU-minutes."]}}